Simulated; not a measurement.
{"formula": "ScMg2Sn", "space_group": "P4/mmm", "property": "Bader charges", "method": {"name": "r²SCAN, with Bader's analysis of the density", "program": "our DFT code", "known_error": "In our tests on over 100 crystals, our DFT code's and VASP's mean charges of an element differed by 0.01 e in the median, and by about 0.3 e at most, in perchlorates, where our DFT code's match a calculation with all the electrons."}, "notes": ["A Bader charge is not an oxidation state: in a salt it's usually smaller, and in an alloy it also counts how the atoms share the space.", "Our own script averages the atoms' charges, and gives any maximum of the density on a bond between two like atoms of a non-metal or metalloid to those atoms.", "Electrons between the atoms, as in an electride, count as an atom's unless the density has a maximum there.", "The values leave out spin–orbit coupling."], "values": {"mean_charges_e": {"Sc": 1.21, "Mg": 0.81, "Sn": -2.84}, "mean_basin_volumes_Å3": {"Sc": 14.6, "Mg": 12.9, "Sn": 46.4}}, "structure": {"cell": {"a": 4.357, "c": 4.566}, "sites": [["Sc", "1a", 0, 0, 0], ["Mg", "2e", 0, 0.5, 0.5], ["Sn", "1c", 0.5, 0.5, 0]], "relaxed_in": "r²SCAN", "starting_structure": "a calculated one from the Open Quantum Materials Database"}, "ground_state": {"method": "r²SCAN", "program": "our DFT code", "energy_above_hull_meV_per_atom": 0, "magnetic_order": "none"}, "run_times": {"this_property": ["Our DFT code, r²SCAN single point with Bader charges (4 atoms, 2,420 k-points): 16 s on 4 vCPUs (AMD EPYC)."]}}